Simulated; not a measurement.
{"formula": "Na6MnBr8", "space_group": "Fm-3m", "property": "magnetocrystalline anisotropy and orbital moments", "method": {"name": "r²SCAN with spin–orbit coupling, in the projected form, by second variation", "program": "dft", "known_error": "On insulators with first-row d³ or high-spin d⁵ ions in our tests, it missed the measured anisotropy by up to 0.35 meV per magnetic atom. On eight of those in the DFT code, second variation missed by up to 0.13 meV, which was half of that crystal's measured value, and gave the wrong sign for one with a tiny anisotropy. r²SCAN has no unique form for spins that can tilt. On 60 random magnets with small cells, in the DFT code but with older PAW data and coarser k-meshes, the spin–orbit part in its multicollinear form, which we trust less, differed from the projected form's by a median of 21%, and had the other sign for 6. In the projected form, second variation came within 10% of self-consistent runs for 56 of the 58 of those that had both."}, "notes": ["Spin–orbit coupling is added to the collinear state by second variation. In r²SCAN the spin moments within atomic spheres are Mn ±4.55 μB. This calculation leaves out the U, so its moments and gap differ from the ground state's. Without spin–orbit coupling, and on a rough k-mesh, the gap is about 3.5 eV.", "The anisotropy is for 0 K, and includes the dipolar energy. We haven't tested the orbital moments against measurements.", "The remaining notes are on the crystal's structure and ground state.", "In our tests on five chlorides and bromides, the gap in r²SCAN with a U was up to 1.5 eV too narrow.", "r²SCAN+U+rVV10 can choose the wrong magnetic order, or give one to a crystal that really has none."], "caution": "Some of these results are doubtful; see the notes after them.", "structure": {"cell": {"a": 11.714}, "sites": [["Na", "24d", 0, 0.25, 0.25], ["Mn", "4a", 0, 0, 0], ["Br", "8c", 0.25, 0.25, 0.25], ["Br", "24e", 0.2329, 0, 0]], "relaxed_in": "r²SCAN+U+rVV10 (U = 1.7 eV on Mn)", "starting_structure": "a calculated one, made by putting other elements into a structure from the Materials Project or the Crystallography Open Database and relaxing it with the learned potential PET-OMat"}, "values": {"anisotropy_constant_MJ_per_m3": -0.0041, "anisotropy_energy_meV_per_magnetic_atom": -0.01, "easy_plane_at_right_angles_to": "c", "direction_is_clear_of_the_known_error": false, "orbital_moments_μB": {"spins along c": {"Mn": 0.012}, "spins along a": {"Mn": 0.012}}}, "ground_state": {"method": "r²SCAN+U+rVV10", "program": "dft", "energy_above_hull_meV_per_atom": 3, "magnetic_order": "antiferromagnetic"}, "notes_on_the_results": {"notes": ["In the calculated order, spins are opposed in 2/3 of the Mn–Mn pairs at 8.28 Å and in none at 11.71 Å. The real crystal's pattern can be another.", "The spins come out lying in the plane at right angles to c. Along c they cost 0.0102 meV per magnetic atom more, so K = −0.0041 MJ/m³. K is less than semilocal functionals usually miss by in an insulator, so which direction is easier isn't settled. The order has less symmetry than the crystal, and this is for the domain whose spins are reversed by the shortest step along [011] and kept by that along [110].", "In meV per magnetic atom, the energy along a less that along c is made of +0.0007 from spin–orbit coupling in second variation and −0.0110 from the dipolar fields between the atoms (without a sample's shape). Half the change in each element's spin–orbit energy is Na +0.0000, Mn −0.0001, Br +0.0008. That splits what two elements cause together equally between them, and would add up to the first part if second order were exact.", "Orbital moments are means over a site's atoms, projected on orthogonalised (Löwdin) atomic orbitals, in second variation, and positive where parallel to the atom's spin.", "The dipolar part is summed over the spin density of the run without spin–orbit coupling. It leaves out each atom's field on itself, taking an atom to be all the points that lie nearest to it.", "In its projected form, r²SCAN sees the spin density only along the direction that is being tested, so a tilt of the spins away from that direction has no exchange field.", "The finest k-mesh has 144 points, with a smearing of 0.05 eV. The directions are compared by their free energies at that smearing. The PAW data and the cutoff, of 528 eV, are the defaults of the DFT code.", "The remaining notes are on the crystal's structure and ground state.", "The spins lie 8.3 Å or more apart and hardly couple, so they would be paramagnetic at all but the lowest temperatures."]}, "run_times": {"this_property": ["r²SCAN single point (30 atoms, 18 k-points, spin-polarised): 11 s on 8 vCPUs (Intel Xeon).", "NumPy and SciPy, dipolar sum over the spin density: 16 s on 8 vCPUs (Intel Xeon).", "r²SCAN single point with force-theorem magnetic anisotropy, continued from the converged state, 2 runs (30 atoms, 18 k-points, spin-polarised): 44 s and 1.8 min (144-point k-mesh for the non-self-consistent bands) on 8 vCPUs (Intel Xeon).", "Together these used 24 vCPU-minutes."]}}